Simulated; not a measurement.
{"title": "Diffusion of Hf through Rh, by vacancies", "series": ["Guests in Rh, on the host's site", "Hf in elemental metals, on the host's site"], "method": "Plane-wave PAW DFT in our DFT code, in a neutral periodic cell of the ideal crystal, of fixed size, at 0 K, with no zero-point energy or spin–orbit coupling. The learned potential PET-OMat-S 1.0 proposed starting structures, and gives none of the values. r²SCAN relaxed them with quicker settings: a 2×2×2 k-mesh, a smearing of 0.2 eV, coarser grids, larger cores for a host's late metals, and plane waves that fade out around 390 eV. r²SCAN's energies are single points at those structures, on a 6×6×6 mesh (interpolated from a coarser one) with that cutoff at 450 eV and a search for lower electronic and magnetic states, and are extrapolated from a smearing of 0.1 eV to none. PBEsol, RPBE and optB86b-vdW gave single points on the coarse mesh, with spin only where r²SCAN has moments and with those structures stretched to each one's own lattice, and take r²SCAN's correction for the mesh.", "search": "The potential found 3 forms and tried 17 paths between them. r²SCAN then made 4 relaxations, screened the saddles that could matter by single points, and made 3 climbing-image elastic bands, from bent starts. No saddle's vibrations were calculated. The search allows one vacancy, within 4.9 Å of the guest, and at most one host atom on a wrong site, so it leaves out clusters of vacancies. This is diffusion through the perfect lattice, while in a real film grain boundaries are often much faster.", "definitions": "The migration barrier is the highest saddle of the lowest path found on which the guest can travel without end, over the defect's lowest form. The pair has to travel as a whole, so the vacancy must also get round the guest, or leave it and come back. A binding energy is positive where the two attract. The activation energies are the highest saddle over the lone guest on its site, with and without the cost of making the vacancy, and hold at low temperature while few guests are paired. But where a vacancy costs less than the binding energy, most guests on these sites are paired in equilibrium, so the one with equilibrium vacancies counts from the pair, and equals the migration barrier. Clusters aren't allowed for. A guest that prefers another sort of site has to pay that difference too. A removed host atom joins the host. A relaxation volume is by how much the defect would swell a free crystal, and directions are on the conventional cell's three axes.", "known_errors": "Against measurements, the main method's activation energies were 7% off on average (0.23 eV, and at worst 32% too low, for Pt in Pt) for self-diffusion in 9 metals, and 6% off on average (0.22 eV, and at worst 17% too high, for Al in Zr) for 14 solutes in Ni, W, Ti and Zr. Differences between guests in one host were off by 0.28 eV, which is 74% of their mean size, and 10 of the 11 over 0.3 eV had the right sign. That misses our mark for the differences. The barrier wasn't checked apart from the other terms. In tests, a final mesh 1.6 times as dense moved 9 barriers by 0.01 eV on average (0.4% of their size, and 0.03 eV at most), and 21 vacancies' formation energies by 0.03 eV on average (1.4% of their size, and 0.13 eV at most). Cells of twice the size moved 14 barriers by 0.09 eV on average (3.0% of their size, and 0.39 eV at most), and 12 vacancies' formation energies by 0.07 eV on average (2.3% of their size, and 0.29 eV at most). VASP in our DFT code's place moved 7 barriers by 0.01 eV on average (0.3% of their size, and 0.02 eV at most), and 4 vacancies' formation energies by 0.01 eV on average (0.3% of their size, and 0.02 eV at most). The search can miss a lower path or form. Of 53 routes that a test searched again, twice as hard and with other potentials, 4 ended with a saddle or a resting form over 0.1 eV lower, and 2 with one that much higher, by up to 23% of the barrier. Binding energies are less sure in proportion. The denser mesh moved 7 of them by 0.03 eV on average (9% of their size, and 0.06 eV at most), and the larger cells moved 10 by 0.04 eV (10%, and 0.14 eV at most).", "host": {"name": "Rh", "structure": "face-centred cubic", "space_group": "Fm-3m (225)", "r²SCAN lattice constants, Å": [3.801, 3.801, 3.801], "r²SCAN bulk modulus, GPa": 280, "supercell": "108 sites, at least 11.4 Å from their images"}, "values": {"migration barrier, eV": {"r²SCAN": 1.81, "PBEsol": 2.0, "RPBE": 1.66, "optB86b-vdW": 1.83}, "vacancy's formation energy, eV": {"r²SCAN": 1.84, "PBEsol": 2.17, "RPBE": 1.76, "optB86b-vdW": 2.04}, "activation energy with equilibrium vacancies, eV": {"r²SCAN": 3.56, "PBEsol": 4.01, "RPBE": 3.29, "optB86b-vdW": 3.73}, "binding energy of the lowest pair, eV": {"r²SCAN": 0.1, "PBEsol": 0.16, "RPBE": 0.13, "optB86b-vdW": 0.14}, "activation energy at a fixed concentration of vacancies, eV": {"r²SCAN": 1.71, "PBEsol": 1.84, "RPBE": 1.53, "optB86b-vdW": 1.69}, "r²SCAN binding energy of a pair 4.66 Å apart, partly with the quicker settings, eV": -0.03, "the path's highest hop that moves the guest": {"in which": "the guest moves 2.39 Å", "its top over the lowest pair, eV": {"r²SCAN": 1.14, "PBEsol": 1.09, "RPBE": 1.0, "optB86b-vdW": 1.1}}, "directions": "That barrier is for travel in all three dimensions.", "agreement": "r²SCAN, PBEsol, RPBE and optB86b-vdW put the migration barrier from 1.66 to 2.00 eV, a spread of 19% of r²SCAN's value."}, "rates": {"about": "Each is log₁₀ of a rate in s⁻¹, as ν exp(−E/kT) with that functional's energy. ν is 3.4 THz, the frequency in a sine-shaped well of the limiting hop's r²SCAN height, length and mass. That leaves out the entropy and the number of equivalent hops, which can add two or more decades, and an error of 0.1 eV is 0.75 decades at 400 °C.", "one pair's passages over the highest saddle": {"100 °C": {"r²SCAN": -12.0, "PBEsol": -14.4, "RPBE": -9.9, "optB86b-vdW": -12.1}, "400 °C": {"r²SCAN": -1.1, "PBEsol": -2.4, "RPBE": 0.1, "optB86b-vdW": -1.1}, "800 °C": {"r²SCAN": 4.0, "PBEsol": 3.2, "RPBE": 4.7, "optB86b-vdW": 4.0}}, "one guest atom's, with equilibrium vacancies": {"100 °C": {"r²SCAN": -35.5, "PBEsol": -41.6, "RPBE": -31.9, "optB86b-vdW": -37.9}, "400 °C": {"r²SCAN": -14.1, "PBEsol": -17.5, "RPBE": -12.1, "optB86b-vdW": -15.4}, "800 °C": {"r²SCAN": -4.2, "PBEsol": -6.3, "RPBE": -2.9, "optB86b-vdW": -5.0}}}, "the lowest form, in r²SCAN": {"form": "The guest is on a site of Rh, 0.15 Å from its centre. Empty site: Rh (2.5 Å from the guest).", "guest's nearest atoms' distances, Å": {"Rh": [2.66, 2.66, 2.66, 2.66, 2.71, 2.71, 2.77, 2.77, 2.77, 2.77, 2.82]}, "guest's Bader charge, e": 1.78, "guest's Bader volume, Å³": 11.8, "guest's moment, μB": 0.0, "relaxation volume, Å³": 0.6, "atoms around the guest (x y z from it, Å)": "Rh -1.82 0.09 1.94; Rh 0.09 -1.82 1.94; Rh -1.82 0.09 -1.94; Rh 0.09 -1.82 -1.94; Rh 2.01 -1.82 0.00; Rh -1.82 2.01 0.00; Rh 0.10 2.01 1.90; Rh 2.01 0.10 1.90; Rh 2.01 0.10 -1.91; Rh 0.10 2.01 -1.91; Rh 2.00 2.00 0.00"}, "the highest saddle, in r²SCAN": {"on a hop in which": "an atom of Rh moves 2.6 Å", "that atom's nearest atoms' distances, Å": {"Rh": [2.46, 2.46, 2.47, 2.48, 2.86, 2.9, 2.93, 2.97]}, "guest's nearest atoms' distances, Å": {"Rh": [2.64, 2.64, 2.66, 2.69, 2.72, 2.72, 2.78, 2.78, 2.78, 2.79, 2.83, 3.4]}, "guest's Bader charge, e": 1.78, "guest's Bader volume, Å³": 11.7, "guest's moment, μB": 0.0, "relaxation volume, Å³": 3.5, "atoms around the guest (x y z from it, Å)": "Rh 0.04 -1.81 -1.91; Rh -1.80 0.10 1.94; Rh 0.10 -1.82 1.94; Rh -1.77 0.26 -2.00; Rh -1.79 2.05 0.01; Rh 2.02 -1.82 0.00; Rh 0.12 2.02 1.90; Rh 2.02 0.09 -1.91; Rh 2.03 0.10 1.90; Rh 0.14 2.03 -1.91; Rh 2.02 1.99 0.00; Rh -2.72 -1.78 -1.01"}, "path": {"about": "Energies here are r²SCAN's with the quicker settings, over form A, which is the lowest with the final ones. These hops can be repeated without end, and each round advances the guest by 1.34 Å along [1 0 1] on average.", "forms": {"A": {"energy, eV": 0.0, "form": "The guest is on a site of Rh, 0.15 Å from its centre. Empty site: Rh (2.5 Å from the guest)."}, "B": {"energy, eV": 0.13, "form": "The guest is on a site of Rh, 0.01 Å from its centre. Empty site: Rh (4.6 Å from the guest)."}}, "hops": [{"from": "A", "to": "B", "in which": "an atom of Rh moves 2.6 Å", "top, eV": 1.68}, {"from": "B", "to": "A", "in which": "an atom of Rh moves 2.6 Å", "top, eV": 1.68}, {"from": "A", "to": "A", "in which": "the guest moves 2.39 Å", "top, eV": 1.14}]}, "run_times": ["r²SCAN relaxation of the perfect supercell, in our DFT code (108 atoms): 53 s on 16 vCPUs (AMD EPYC).", "r²SCAN single points at the full cutoff, on the fine mesh with a search for lower electronic states, and on the coarse mesh, in our DFT code, 7 runs (107 to 108 atoms): 690 to 3,344 s each on 16 vCPUs (AMD EPYC, Intel Xeon).", "single points in PBEsol, RPBE, optB86b-vdW, in our DFT code, 4 runs (107 to 108 atoms): 174 to 1,048 s each on 8 vCPUs (AMD EPYC, Intel Xeon).", "relaxations of a reference crystal or molecule in each functional, in our DFT code, 4 runs (1 to 2 atoms): 6 to 24 s each on 8 vCPUs (AMD EPYC).", "a search for forms and paths with the learned potential PET-OMat-S 1.0, which only proposes structures (107 atoms): 95 s on 8 vCPUs (Intel Xeon).", "a stretch of the search for the lowest path, which is many r²SCAN relaxations and elastic bands, in our DFT code (107 atoms): 1,423 s on 16 vCPUs (Intel Xeon).", "a search for single sites' forms with the learned potential PET-OMat-S 1.0, which only proposes structures, 2 runs (107 to 108 atoms): 44 to 76 s each on 4 vCPUs (AMD EPYC, Intel Xeon).", "r²SCAN relaxations of one site, in our DFT code, 2 runs (107 to 108 atoms): 56 to 204 s each on 8 vCPUs (AMD EPYC, Intel Xeon)."]}